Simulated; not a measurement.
{"formula": "Ta3NbMn8", "space_group": "P3m1", "property": "electric field gradients and quadrupole couplings", "method": {"name": "r²SCAN", "program": "dft", "known_error": "In our tests on 74 crystals, none a known magnet or with a U, 83 quadrupole couplings lay typically 10% from the measured ones, but small ones can be far off, and in four salts with nearly degenerate d orbitals Fe's Mössbauer splittings were mostly 1.6 to 3 times too large."}, "notes": ["The gradients are for atoms at rest. Vzz is the tensor's principal value of largest size. A coupling is the size of eQVzz/h, for the isotope's tabulated quadrupole moment Q (Stone, IAEA, INDC(NDS)-0833, 2021). A site's number counts its element's sites in the structure's order.", "Spin–orbit coupling is left out, which can move the gradients at and beside Ta. In our tests it moved some heavy elements' by next to nothing, and Bi's in Bi₂Se₃ by over half.", "The remaining notes are on the crystal's structure and ground state.", "A non-collinear magnetic order, of which none was calculated, may be lower.", "r²SCAN can give a metal moments that are too large, or that the real one lacks, and can choose the wrong order."], "caution": "Some of these results are doubtful; see the notes after them.", "values": {"sites": {"Ta1": {"Vzz_1e21_V_per_m2": -8.27, "asymmetry": 0.65, "isotope": "181Ta", "quadrupole_coupling_size_MHz": 634, "highest_NQR_line_MHz": 130}, "Ta2": {"Vzz_1e21_V_per_m2": -8.52, "asymmetry": 0.96, "isotope": "181Ta", "quadrupole_coupling_size_MHz": 653, "highest_NQR_line_MHz": 126}, "Ta3": {"Vzz_1e21_V_per_m2": -7.8, "asymmetry": 0.81, "isotope": "181Ta", "quadrupole_coupling_size_MHz": 598, "highest_NQR_line_MHz": 119}, "Nb": {"Vzz_1e21_V_per_m2": -3.63, "asymmetry": 0.88, "Vzz_axis": "towards a neighbouring Ta", "isotope": "93Nb", "quadrupole_coupling_size_MHz": 28.1, "highest_NQR_line_MHz": 4.36}, "Mn1": {"Vzz_1e21_V_per_m2": -3.12, "asymmetry": 0.46, "isotope": "55Mn", "quadrupole_coupling_size_MHz": 24.9, "highest_NQR_line_MHz": 7.19}, "Mn2": {"Vzz_1e21_V_per_m2": -3.02, "asymmetry": 0.43, "isotope": "55Mn", "quadrupole_coupling_size_MHz": 24.1, "highest_NQR_line_MHz": 7.0}, "Mn3": {"Vzz_1e21_V_per_m2": -0.77, "asymmetry": 0.67, "isotope": "55Mn", "quadrupole_coupling_size_MHz": 6.13, "highest_NQR_line_MHz": 1.71}, "Mn4": {"Vzz_1e21_V_per_m2": -0.84, "asymmetry": 0.7, "isotope": "55Mn", "quadrupole_coupling_size_MHz": 6.68, "highest_NQR_line_MHz": 1.86}}}, "structure": {"cell": {"a": 4.986, "c": 8.002}, "sites": [["Ta", "1a", 0, 0, 0], ["Ta", "1a", 0, 0, 0.3627], ["Ta", "1b", "1/3", "2/3", 0.4992], ["Nb", "1b", "1/3", "2/3", 0.8628], ["Mn", "1c", "2/3", "1/3", 0.4315], ["Mn", "1c", "2/3", "1/3", 0.9316], ["Mn", "3d", 0.495, 0.505, 0.182], ["Mn", "3d", 0.8384, 0.1616, 0.6805]], "relaxed_in": "r²SCAN", "starting_structure": "a guess, made by putting other elements into another crystal's structure, and relaxing or resizing it with learned potentials"}, "ground_state": {"method": "r²SCAN", "program": "dft", "energy_above_hull_meV_per_atom": 0, "magnetic_order": "antiferromagnetic"}, "notes_on_the_results": {"notes": ["By Löwdin's projections, Nb's d orbitals hold 4.51 electrons, and dxy + dx²−y² − (dxz + dyz)/2 − dz² is −0.09, with z along the axis of Vzz. These counts move charge from anions to cations, so they compare only between sites with like neighbours, and to about 0.03 electron. A positive imbalance makes Vzz more positive, but uneven p orbitals, which aren't counted, often outweigh it.", "At Ta1, Ta2, Ta3, Mn1, Mn2, Mn3 and Mn4, a coarser mesh of k-points may change the gradient by up to a quarter, or by 0.04 × 10²¹ V/m² where it is small.", "The gradients are those of the magnetic state, whose order, uneven filling of the orbitals or slight distortion can give a site a gradient or an asymmetry that the structure's symmetry forbids. Where it makes a site's atoms differ, the largest is given. Vzz runs from −0.77 to −0.29 at Mn3 and from −0.84 to +0.21 at Mn4. An NQR line leaves out the hyperfine field of that order, which would split it.", "Where the asymmetry is near 1, Vzz's sign and axis say little.", "The remaining notes are on the crystal's structure and ground state.", "In its magnetic order, a distortion strains the crystal by up to 1.2% and shifts atoms by up to 0.09 Å, which is averaged out in the structure that is given."]}, "run_times": {"this_property": ["r²SCAN single point with electric field gradients, 2 runs (24 atoms, spin-polarised): 4.2 min (240 k-points) and 9.1 min (540 k-points) on 16 vCPUs (AMD EPYC).", "r²SCAN single point (24 atoms, 240 k-points, spin-polarised): 4.8 min on 16 vCPUs (AMD EPYC).", "Together these used 4.8 vCPU-hours."]}}